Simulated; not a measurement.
{"formula": "NaBr·2H2O", "space_group": "P2_1/c", "property": "self-trapping of a carrier as a small polaron", "of": {"carrier": "electron"}, "method": {"name": "r²SCAN+rVV10 supercell at one k-point, searched from several distortions in PBEsol, with the carrier's self-interaction avoided by taking its energy from an orbital of the distorted, neutral cell and its forces from a run with a twentieth of it", "program": "VASP 6.6.1, with our DFT code for the permittivities", "known_error": "In 34 cases in oxides and halides, of which only three were free holes, it agreed with measurement on whether a carrier traps itself."}, "notes": ["A starting distortion around a single atom was calculated for H, and for no other element. A lower state may have been missed, since the starting structures covered three of the four sites of H.", "Only a few of the crystal's bonds and sites were distorted, so a trap elsewhere isn't ruled out.", "The remaining notes are on the crystal's structure and ground state.", "The gap in r²SCAN+rVV10 is typically 20 to 30% too narrow, by our tests."], "structure": {"cell": {"a": 6.553, "b": 10.271, "c": 6.637, "beta": 115.31}, "sites": [["Na", "4e", 0.0099, 0.1674, 0.4533], ["O", "4e", 0.2073, 0.6851, 0.8303], ["O", "4e", 0.2211, 0.0115, 0.7234], ["H", "4e", 0.2183, 0.5969, 0.7807], ["H", "4e", 0.2434, 0.0405, 0.8714], ["H", "4e", 0.3609, 0.7036, 0.9373], ["H", "4e", 0.3707, 0.5135, 0.2392], ["Br", "4e", 0.2948, 0.1195, 0.2182]], "relaxed_in": "r²SCAN+rVV10", "starting_structure": "a calculated one from the Materials Project"}, "values": {"trapping_energy_eV": 0.0}, "ground_state": {"method": "r²SCAN+rVV10", "program": "our DFT code", "energy_above_hull_meV_per_atom": 0, "magnetic_order": "none"}, "notes_on_the_results": {"notes": ["The supercell has 96 atoms, and its images lie 10.3 Å apart. In that cell, at one mean-value k-point, away from Γ, VASP relaxed four starting distortions with PBEsol, in which none bound the electron, and then the likeliest of them with r²SCAN+rVV10. In r²SCAN+rVV10, at that k-point, the undistorted cell's lowest empty orbital is 36% on O, 33% on Br, 19% on H and 13% on Na, counting only what lies within spheres about the atoms, which would miss much of it if it is s-like.", "No self-trapped electron was found. From the likeliest starting structure it spread too far to count as localised in both functionals, even when the forces that it exerts on the atoms were artificially increased. So the trapping energy is given as 0. A large polaron, wider than the cell, isn't ruled out."]}, "run_times": {"this_property": ["Our DFT code, r²SCAN single point (32 atoms, 24 k-points): 12 s on 4 vCPUs (AMD EPYC).", "Our DFT code, r²SCAN single point (32 atoms, 96 k-points): 10 s on 16 vCPUs (AMD EPYC).", "Our DFT code, r²SCAN single point with band energies, 3 runs (32 atoms, 24 k-points): from 6 s (bands at 20 k-points) to 9 s (bands at 86 k-points) on 16 vCPUs (AMD EPYC), summing to 23 s.", "Our DFT code, r²SCAN DFPT Γ-point phonons, permittivity and Born charges with their ground state (32 atoms, 24 k-points, further k-points of its own for the field's response): 45 s on 16 vCPUs (Intel Xeon)."]}}